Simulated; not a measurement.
{"formula": "Ti5AuZn6", "space_group": "Immm", "property": "relaxed structure and formation energy", "method": {"name": "r²SCAN", "program": "dft", "known_error": "On alloys and other crystals with few anions or none in our tests, it missed measured formation enthalpies by 0.05 eV per atom and volumes by 1.5% on average. Its competing phases and elements may have used any of our builds. Put on one zero, their energies agreed within 0.13 meV per atom in nine of ten, but about one magnetic run in fifty ended in another state."}, "notes": ["A learned potential took the relaxation's first steps, and DFT finished it. No distortion of lower symmetry was looked for, except any that an order of spins or orbitals brings, so the crystal may be unstable against one.", "The values with spin–orbit coupling rest on a further run, with no atom moved and the spins started along c. All the others leave it out.", "The hull is built from a list of measured and predicted phases of these elements, in the same method. Most of those were relaxed by a learned potential and then loosely by DFT, which in a few left the potential's cell as it was.", "In our tests the cohesive energies of 22 transition metals missed by 0.4 eV per atom on average, and a compound carries its elements' errors in proportion.", "The states at the Fermi level are averaged over about 0.1 eV.", "A label such as Ti1 counts that element's sites, in the structure's order.", "The formation energy is relative to ω-Ti (lower in r²SCAN than its usual form), fcc Au and hcp Zn.", "Our list of phases has no other structure of this formula, so none was compared.", "A non-collinear magnetic order, of which none was calculated, may be lower.", "r²SCAN can give a metal moments that are too large, or that the real one lacks, and can choose the wrong order."], "caution": "Some of these results are doubtful; see the notes after them.", "structure": {"cell": {"a": 3.976, "b": 7.685, "c": 12.076}, "sites": [["Ti", "2a", 0, 0, 0], ["Ti", "4i", 0, 0, 0.3223], ["Ti", "4j", 0.5, 0, 0.1612], ["Au", "2d", 0.5, 0, 0.5], ["Zn", "4h", 0, 0.2425, 0.5], ["Zn", "8l", 0, 0.2538, 0.1665]], "relaxed_in": "r²SCAN", "before_relaxation": {"source": "a calculated one from the Alexandria database", "space_group": "Immm", "cell": {"a": 3.978, "b": 7.743, "c": 12.211}, "sites": [["Ti", "2a", 0, 0, 0], ["Ti", "4i", 0, 0, 0.3237], ["Ti", "4j", 0.5, 0, 0.1601], ["Au", "2d", 0.5, 0, 0.5], ["Zn", "4h", 0, 0.2442, 0.5], ["Zn", "8l", 0, 0.2538, 0.1676]]}}, "values": {"formation_energy_eV_per_atom": -0.239, "energy_above_hull_meV_per_atom": 83, "cohesive_energy_eV_per_atom": 3.21, "band_gap_eV": 0.0, "states_at_fermi_level_per_eV_per_atom": 0.39, "unenhanced_sommerfeld_coefficient_mJ_per_K2_per_mol_of_atoms": 0.91, "density_g_per_cm3": 7.46, "volume_Å3_per_atom": 15.38, "magnetic_order": "ferrimagnetic", "kind_of_order_is_decided_in_this_method": false, "net_moment_μB_per_formula_unit": 0.98, "formation_energy_with_spin_orbit_eV_per_atom": -0.244, "band_gap_with_spin_orbit_eV": 0.0, "states_at_fermi_level_with_spin_orbit_per_eV_per_atom": 0.39, "dimensions_of_bonding": 3, "is_polar": false, "nearest_neighbours_Å": {"Ti–Zn": 2.71, "Au–Zn": 2.73, "Ti–Ti": 2.78}, "neighbours": {"Ti1": "4 Ti at 2.78 Å and 8 Zn (4 at 2.80 and 4 at 2.81 Å) [cuboctahedron]", "Ti2": "8 Zn (2 at 2.71, 4 at 2.75 and 2 at 2.84 Å), 2 Ti at 2.78 Å and 2 Au at 2.93 Å [cuboctahedron]", "Ti3": "8 Zn (2 at 2.78, 4 at 2.79 and 2 at 2.81 Å) and 4 Ti at 2.78 Å [cuboctahedron]", "Au": "8 Zn (4 at 2.73 and 4 at 2.76 Å) and 4 Ti at 2.93 Å [cuboctahedron]", "Zn1": "2 Au at 2.73 Å, 6 Ti (2 at 2.78, 2 at 2.81 and 2 at 2.84 Å) and 4 Zn at 2.83 Å [cuboctahedron]", "Zn2": "7 Ti at 2.71 to 2.81 Å, 1 Au at 2.76 Å and 4 Zn at 2.83 Å [cuboctahedron]"}, "shortest_distances_of_other_pairs_Å": {"Au–Au": 3.98}, "lowest_mixture_of_other_formulas": [{"formula": "TiZn2", "space_group": "P6_3/mmc", "share_of_atoms": 0.75, "formation_energy_eV_per_atom": -0.29, "structure_is_from": "the Materials Project"}, {"formula": "Ti3Au", "space_group": "Pm-3n", "share_of_atoms": 0.167, "formation_energy_eV_per_atom": -0.387, "structure_is_from": "the Materials Project"}, {"formula": "TiAu", "space_group": "Pmma", "share_of_atoms": 0.083, "formation_energy_eV_per_atom": -0.478, "structure_is_from": "the Materials Project"}], "energy_above_that_mixture_meV_per_atom": 83}, "notes_on_the_results": {"notes": ["The magnetic order is undecided, since the lowest states are too close to rank with confidence.", "In its magnetic order, a distortion shifts atoms by up to 0.02 Å, which is averaged out in the structure that is given."]}, "run_times": {"relaxation_and_ground_state": ["The learned potential PET-MAD, first guess at the structure, which DFT may not use (12 atoms): 15 s on 4 vCPUs (AMD EPYC).", "r²SCAN single point, 2 runs (12 atoms): 13 s (288 k-points, light settings) and 15 s (48 k-points, spin-polarised) on 4 vCPUs (AMD EPYC).", "r²SCAN single point, 34 runs (spin-polarised): from 8 s (12 atoms, 288 k-points, light settings) to 90 s (48 atoms, 72 k-points, light settings) on 16 vCPUs, summing to 16 min.", "r²SCAN relaxation, 3 runs (spin-polarised): from 24 s (12 atoms, 225 k-points, 6 steps) to 45 s (12 atoms, 225 k-points, 5 steps) on 16 vCPUs, summing to 1.8 min.", "r²SCAN single point with band energies (12 atoms, 540 k-points, bands at 192 k-points, spin-polarised): 57 s on 16 vCPUs (AMD EPYC).", "r²SCAN single point with density of states (12 atoms, 128 k-points, 1,024-point k-mesh for the density of states, spin-polarised): 22 s on 16 vCPUs (AMD EPYC).", "r²SCAN+SOC single point with density of states (12 atoms, 128 k-points, 1,024-point k-mesh for the density of states): 67 s on 16 vCPUs (AMD EPYC).", "Together these used 5.4 vCPU-hours."]}}